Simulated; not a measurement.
{"formula": "La2Ga2Si", "space_group": "Cmcm", "property": "electron–phonon coupling and superconductivity", "method": {"name": "An attempt at harmonic phonons and their coupling to the electrons by linear response in r²SCAN, without spin–orbit coupling, and then at the isotropic Eliashberg equations, with an assumed μ* of 0.13, the conventional value (arXiv:cond-mat/9604124), which we take at the phonons' root mean square energy", "program": "dft", "known_error": "In our tests, several metals that have been made had an imaginary phonon in PBEsol, and of the 48 that didn't, three had one in r²SCAN."}, "notes": ["The DFT code relaxed the crystal again in r²SCAN, where its volume is the same. Linear response gave its harmonic phonons and their coupling to the electrons, on a mesh that stands for a supercell 17 Å wide. The electrons' smearing of 0.4 eV, with which the phonons were calculated, can hide a weak charge-density wave. For the sums over the Fermi surface, the phonons and their coupling were interpolated onto a much denser mesh.", "The remaining notes are on the crystal's structure and ground state.", "r²SCAN can give a metal moments that are too large, or that the real one lacks, and can choose the wrong order."], "caution": "Some of these results are doubtful; see the notes after them.", "values": {"electron_phonon_coupling_lambda": null, "superconducting_temperature_K": null}, "structure": {"cell": {"a": 4.163, "b": 26.423, "c": 4.482}, "sites": [["La", "4c", 0, 0.0732, 0.25], ["La", "4c", 0, 0.7043, 0.25], ["Ga", "4c", 0, 0.3828, 0.25], ["Ga", "4c", 0, 0.4773, 0.25], ["Si", "4c", 0, 0.8295, 0.25]], "relaxed_in": "r²SCAN", "starting_structure": "a calculated one from the Open Quantum Materials Database"}, "ground_state": {"method": "r²SCAN", "program": "dft", "energy_above_hull_meV_per_atom": 9, "magnetic_order": "ferromagnetic", "kind_of_order_is_decided_in_this_method": false}, "notes_on_the_results": {"notes": ["No value is given. The ground state has moments, which a run in PBEsol didn't keep, and this calculation is of the crystal without them.", "Its phonons are real at the calculated wavevectors but come out imaginary between them, as they do in a crystal that is nearly unstable, or on a mesh that is too coarse. There were 2 runs, in which the phonons' mesh, the k-points and the Fermi surface's mesh stood for supercells of the following widths. At 12, 37 and 100 Å, the softest phonons depended much on their interpolation, and λ was 1.19. At 17, 34 and 101 Å, some phonons came out imaginary between the calculated wavevectors, and λ was 1.11. No larger mesh was tried, by our limits on a calculation's memory and time. The run's numbers follow all the same. They may be far off.", "Coupling: λ = 1.11, with 0.99 states per eV per atom at r²SCAN's Fermi level. The density of states is averaged over much less than 0.1 eV, and a mean over that range differs from it. The phonons that couple have a logarithmic mean of 7.4 meV and a root mean square of 12.5 meV, so λ⟨ω²⟩ = 174 meV². That product goes inversely as the mass of the atoms that move, so it weighs light atoms most, and compares the strength of scattering only between crystals of like masses. The highest phonon is 36.7 meV.", "Phonons under 9.7 meV give half of λ. By wavevector, the 34% of the zone that couples most strongly gives half. The three lowest of the 30 branches give 44%. By the atoms that move, La gives 0.43, Ga gives 0.60 and Si gives 0.08.", "Transition: the isotropic Eliashberg equations give 6.1 K with an assumed repulsion of μ* = 0.13 at the phonons' root mean square energy, 7.5 K with 0.10 and 5.0 K with 0.16. McMillan's formula gives 6.1 K, and Allen and Dynes's 6.6 K.", "The anisotropic equations, which let the gap vary over the Fermi surface as it can in a clean crystal, and follow the density of states away from the Fermi level, give 7.1 K. At a quarter of that temperature, the middle 90% of the states at the Fermi level have gaps of 0.80 to 1.65 meV, a spread of 74% of their mean.", "The coupling makes the electrons 1 + λ = 2.11 times as heavy, and with that their heat capacity over the temperature is γ = 24.58 mJ/(mol K²) per formula unit. The bands alone give a plasma energy of E = 2.8 eV and a Fermi speed of v = 0.27 × 10⁶ m/s, in the mean over directions. Without defects, the London penetration depth is then ħc√(1 + λ)/E = 103 nm. Mitrović's fit gives a superconducting gap of Δ = 1.05 meV for the isotropic transition, and so a coherence length of ħv/(πΔ(1 + λ)) = 25.7 nm.", "With an eighth of the points on the mesh for the Fermi surface, λ comes out 1% higher, and the transition within 0.1 K. The density of states on the mesh for the Fermi surface is 5% above the converged one, so λ is probably about as much too high. The figure that is given for the states at the Fermi level is the converged one, and not the mesh's. These numbers are from the run at 17, 34 and 101 Å. At q = (0, 1, 0), q = (0, 1, 0.5), q = (0.5, 0.5, 0) and q = (0.5, 0.5, 0.5) in the reciprocal axes of the cell that is given, where a distortion would double the primitive cell, the phonons are merely interpolated, so an instability there could be missed. The usual correction of the interpolated phonons, from a finer mesh of k-points, couldn't be had, so they are interpolated plainly, which can put λ a fifth or more off.", "The Fermi level lies on a narrow peak, where the density of states is 50% above its mean over about 0.2 eV either way. The smeared phonons don't feel that peak, and scattering would wash it out, so λ may be too high. Spin fluctuations are left out, and if they are strong here they would lower the transition, or remove it.", "The remaining notes are on the crystal's structure and ground state.", "The magnetic order is undecided, since the lowest states are too close to rank with confidence."]}, "run_times": {"this_property": ["r²SCAN single point (10 atoms, 60 k-points): 7 s on 4 vCPUs (Intel Xeon).", "r²SCAN single point (10 atoms, 495 k-points): 8 s on 16 vCPUs (Intel Xeon).", "r²SCAN relaxation (10 atoms, 243 k-points, 5 steps): 16 s on 16 vCPUs (Intel Xeon).", "r²SCAN DFPT electron–phonon coupling with its ground state, Boltzmann resistivity and Eliashberg equations, 2 runs (10 atoms): 40 min (243 k-points, 9-point q-mesh, 4,608-point fine k- and q-mesh) and 50 min (160 k-points, 20-point q-mesh, 4,320-point fine k- and q-mesh) on 60 vCPUs (Intel Xeon).", "Together these used 89 vCPU-hours."]}}